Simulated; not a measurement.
{"formula": "InF2", "space_group": "C2/c", "property": "phonon spectrum", "method": {"name": "harmonic phonons by finite displacements in r²SCAN", "program": "The DFT code for the forces and phonopy 4.13 for the interpolation, with our own scripts for the force constants and sums", "known_error": "In our tests of r²SCAN on insulators without moments, the highest optical frequency at Γ, without any longitudinal shift, was typically 1.3% from the measured one (91 crystals) and the entropy at 298 K 1.2% (62), with nine in ten within about 6 and 4%, but one soft polar mode was 30% too low."}, "notes": ["The force constants are from frozen waves at 6 distinct wavevectors, on a superlattice that is at least 10 Å across.", "The LO–TO splitting is from Born charges and ε∞ found by perturbation theory with r²SCAN.", "The sums over the modes are given whether or not the crystal survives to each temperature, and leave out anharmonicity and thermal expansion.", "An instability between the calculated wavevectors could be missed, as could a weak one to a uniform strain.", "The Debye temperature is that of a Debye spectrum with the same mean frequency, and can lie far from the usual one, which rests on the sound waves.", "The dispersion's lines are in the reciprocal axes of the conventional cell, and run from Γ up to the wave that doubles the primitive cell. A point with * is interpolated, which is least sure for the lowest branches, and can make a real mode imaginary. At ζ = 0 the longitudinal modes have their shift for that direction.", "Wavevectors q are in the reciprocal axes of the conventional cell.", "The remaining notes are on the crystal's structure and ground state.", "The gap of a halide in r²SCAN is typically 25 to 35% too narrow, by our tests."], "structure": {"cell": {"a": 13.382, "b": 5.287, "c": 5.829, "beta": 106.36}, "sites": [["In", "4c", 0.25, 0.25, 0], ["In", "4e", 0, 0.2457, 0.25], ["F", "8f", 0.1045, 0.405, 0.9522], ["F", "8f", 0.2037, 0.0633, 0.6682]], "relaxed_in": "r²SCAN", "starting_structure": "a calculated one from the Alexandria database"}, "values": {"has_imaginary_modes": false, "highest_frequency_cm-1": 540, "optical_frequencies_at_gamma_cm-1": [39, 52, 67, 77, 81, 88, 100, 108, 113, 126, 131, 135, 136, 137, 141, 167, 173, 183, 188, 199, 223, 235, 259, 293, 294, 351, 392, 435, 440, 443, 473, 476, 540], "frequencies_at_zone_boundary_cm-1": {"q = (1, 0, 0)": [30, 37, 38, 54, 56, 63, 64, 70, 94, 98, 100, 116, 122, 127, 138, 139, 145, 152, 156, 161, 187, 194, 202, 230, 241, 263, 292, 323, 359, 392, 438, 440, 472, 476, 500, 539], "q = (1/2, 1/2, 1/2)": [36, 37, 49, 56, 62, 67, 68, 88, 93, 99, 111, 112, 116, 117, 130, 145, 146, 146, 166, 167, 183, 191, 216, 231, 242, 261, 305, 313, 359, 372, 440, 453, 472, 473, 508, 512], "q = (1/2, 1/2, 0)": [39, 43, 55, 61, 68, 70, 76, 79, 85, 88, 109, 116, 120, 122, 130, 131, 148, 164, 176, 183, 188, 192, 201, 236, 265, 266, 273, 294, 375, 379, 437, 438, 445, 446, 531, 535], "q = (1, 0, 1/2)": [40, 40, 57, 57, 72, 72, 78, 78, 91, 91, 108, 108, 117, 117, 146, 146, 156, 156, 164, 164, 183, 183, 234, 234, 261, 261, 275, 275, 377, 377, 440, 440, 448, 448, 532, 532], "q = (0, 0, 1/2)": [43, 43, 49, 49, 76, 76, 84, 84, 86, 86, 103, 103, 129, 129, 140, 140, 162, 162, 171, 171, 196, 196, 217, 217, 258, 258, 286, 286, 379, 379, 439, 439, 443, 443, 535, 535]}, "dispersion_cm-1": {"(ζ, 0, 0)": {"ζ = 0": [0, 0, 0, 39, 52, 67, 77, 81, 100, 108, 111, 119, 126, 135, 136, 137, 141, 141, 167, 177, 183, 191, 199, 223, 235, 259, 293, 325, 351, 392, 435, 443, 472, 476, 502, 540], "ζ = 1/2*": [19, 27, 39, 42, 52, 64, 70, 76, 98, 99, 111, 118, 126, 128, 136, 140, 141, 147, 160, 168, 187, 192, 200, 227, 238, 261, 293, 324, 355, 392, 438, 441, 472, 476, 501, 539], "ζ = 1": [30, 37, 38, 54, 56, 63, 64, 70, 94, 98, 100, 116, 122, 127, 138, 139, 145, 152, 156, 161, 187, 194, 202, 230, 241, 263, 292, 323, 359, 392, 438, 440, 472, 476, 500, 539]}, "(0, ζ, 0)": {"ζ = 0": [0, 0, 0, 39, 52, 72, 77, 81, 88, 102, 108, 113, 126, 131, 135, 137, 137, 147, 173, 183, 188, 199, 212, 235, 248, 259, 294, 303, 351, 392, 435, 440, 453, 473, 518, 540], "ζ = 1/2*": [40, 49, 52, 56, 66, 73, 76, 83, 83, 90, 107, 115, 119, 124, 126, 138, 145, 164, 176, 183, 188, 196, 197, 238, 263, 266, 273, 294, 374, 380, 435, 438, 441, 451, 530, 536], "ζ = 1": [30, 37, 38, 54, 56, 63, 64, 70, 94, 98, 100, 116, 122, 127, 138, 139, 145, 152, 156, 161, 187, 194, 202, 230, 241, 263, 292, 323, 359, 392, 438, 440, 472, 476, 500, 539]}, "(0, 0, ζ)": {"ζ = 0": [0, 0, 0, 52, 54, 67, 77, 81, 89, 100, 108, 126, 127, 135, 136, 137, 141, 141, 167, 183, 188, 199, 223, 223, 235, 259, 293, 314, 351, 392, 435, 442, 443, 476, 509, 540], "ζ = 1/4*": [27, 36, 37, 50, 63, 72, 75, 81, 89, 94, 103, 117, 125, 135, 136, 138, 147, 155, 170, 179, 191, 198, 219, 221, 240, 268, 282, 305, 357, 408, 413, 443, 444, 466, 521, 539], "ζ = 1/2": [43, 43, 49, 49, 76, 76, 84, 84, 86, 86, 103, 103, 129, 129, 140, 140, 162, 162, 171, 171, 196, 196, 217, 217, 258, 258, 286, 286, 379, 379, 439, 439, 443, 443, 535, 535]}}, "density_of_states": {"bin_width_cm-1": 40, "percent_of_modes": [4, 16, 16, 14, 11, 6, 7, 4, 1, 5, 4, 8, 2, 4]}, "mean_frequency_cm-1": 210, "mean_frequency_by_element_cm-1": {"In": 124, "F": 252}, "debye_temperature_of_the_mean_frequency_K": 402, "widest_gap_cm-1": 22, "branch_groups": [{"branches": 28, "range_cm-1": [0, 329], "kinetic_energy_percent": {"F": 60, "In": 40}}, {"branches": 8, "range_cm-1": [351, 540], "kinetic_energy_percent": {"F": 91}}], "zero_point_energy_meV_per_atom": 39.0, "vibrational_free_energy_meV_per_atom": {"50 K": 38, "100 K": 34, "200 K": 14, "298 K": -15, "600 K": -146, "1000 K": -377}, "vibrational_entropy_J_per_K_mol_atoms": {"50 K": 4.8, "100 K": 12.4, "200 K": 24.3, "298 K": 32.7, "600 K": 49.1, "1000 K": 61.6}, "isochoric_heat_capacity_J_per_K_mol_atoms": {"50 K": 7.8, "100 K": 14.1, "200 K": 20.0, "298 K": 22.3, "600 K": 24.2, "1000 K": 24.7}, "isochoric_specific_heat_at_298_K_J_per_g_K": 0.438, "mean_on_site_force_constant_N_per_m": {"In": 184, "F": 95}, "rms_displacement_along_one_axis_at_298_K_Å": {"In": 0.127, "F": 0.144}, "rms_displacement_along_one_axis_at_0_K_Å": {"In": 0.044, "F": 0.072}, "rms_displacement_by_axis_at_298_K_Å": {"In": {"a": 0.127, "b": 0.113, "c": 0.141}, "F": {"a": 0.141, "b": 0.144, "c": 0.147}}}, "ground_state": {"method": "r²SCAN", "program": "dft", "energy_above_hull_meV_per_atom": 0, "magnetic_order": "none"}, "notes_on_the_results": {"notes": ["The optical frequencies at Γ are without the shift of the longitudinal modes, which takes none above the highest.", "The zone's boundary is listed only where a wave doubles the cell. The softest mode there has 98% of its kinetic energy on In, and moves the atoms mostly along c. In moves furthest."]}, "run_times": {"this_property": ["r²SCAN single point, 23 runs (12 atoms, 120 k-points): 15 to 28 s each on 4 vCPUs (AMD EPYC), summing to 8.3 min.", "r²SCAN single point, 69 runs (24 atoms, 60 k-points): 12 to 22 s each on 16 vCPUs, summing to 19 min.", "r²SCAN DFPT permittivity and Born charges with their ground state (12 atoms, 120 k-points, further k-points of its own for the field's response): 54 s on 16 vCPUs (AMD EPYC).", "phonopy, phonon spectrum and thermal properties from given force constants (12 atoms): 6 s on 4 vCPUs (AMD EPYC).", "phonopy, phonon density of states from given force constants (12 atoms): 4 s on 4 vCPUs (AMD EPYC).", "phonopy, phonon dispersion from given force constants (12 atoms): 2 s on 4 vCPUs (AMD EPYC).", "Together these used 5.9 vCPU-hours."]}}